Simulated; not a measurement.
{"formula": "WMoTeSeS2", "space_group": "P3m1", "property": "Bader charges", "method": {"name": "r²SCAN+rVV10, with Bader's analysis of the density", "program": "our DFT code", "known_error": "In our tests on over 100 crystals, our DFT code's and VASP's mean charges of an element differed by 0.01 e in the median, and by about 0.3 e at most, in perchlorates, where our DFT code's match a calculation with all the electrons."}, "notes": ["Sites are numbered by element in the order of the structure's list, and are given only where an element's atoms differ by 0.05 e or more.", "A Bader charge is not an oxidation state: in a salt it's usually smaller, and in an alloy it also counts how the atoms share the space.", "Our own script averages the atoms' charges, and gives any maximum of the density on a bond between two like atoms of a non-metal or metalloid to those atoms.", "Electrons between the atoms, as in an electride, count as an atom's unless the density has a maximum there.", "The values leave out spin–orbit coupling."], "caution": "The crystal's structure or ground state is in some doubt; see the notes after the results.", "values": {"mean_charges_e": {"W": 1.33, "Mo": 0.96, "Te": -0.27, "Se": -0.58, "S": -0.72}, "charges_of_unlike_sites_e": {"W1": 1.49, "W2": 1.16, "Mo1": 1.35, "Mo2": 0.58, "S1": -0.68, "S2": -0.69, "S3": -0.74, "S4": -0.77}, "mean_basin_volumes_Å3": {"W": 13.8, "Mo": 14.0, "Te": 27.0, "Se": 23.6, "S": 22.1}}, "structure": {"cell": {"a": 3.285, "c": 26.227}, "sites": [["W", "1a", 0, 0, 0], ["W", "1a", 0, 0, 0.4762], ["Mo", "1b", "1/3", "2/3", 0.2342], ["Mo", "1b", "1/3", "2/3", 0.7424], ["Te", "1a", 0, 0, 0.67], ["Te", "1a", 0, 0, 0.8149], ["Se", "1b", "1/3", "2/3", 0.4125], ["Se", "1b", "1/3", "2/3", 0.54], ["S", "1a", 0, 0, 0.1762], ["S", "1a", 0, 0, 0.2922], ["S", "1b", "1/3", "2/3", 0.0582], ["S", "1b", "1/3", "2/3", 0.9418]], "relaxed_in": "r²SCAN+rVV10", "starting_structure": "a calculated one from the Alexandria database"}, "ground_state": {"method": "r²SCAN+rVV10", "program": "our DFT code", "energy_above_hull_meV_per_atom": 74, "magnetic_order": "none"}, "notes_on_the_results": {"notes": ["The remaining notes are on the crystal's structure and ground state.", "Another structure of this formula, one from the Materials Project in space group P3m1 too but with its atoms arranged differently, lies 15 meV per atom below the crystal.", "The ground state's bands, in r²SCAN+rVV10, touch or overlap only slightly, and that functional can close a real gap."]}, "run_times": {"this_property": ["Our DFT code, r²SCAN+rVV10 single point with Bader charges (12 atoms, 450 k-points): 19 s on 16 vCPUs (AMD EPYC)."]}}